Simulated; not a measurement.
{"formula": "CaCr2(PO4)2", "space_group": "P-1", "property": "infrared spectrum", "method": {"name": "r²SCAN+U (U = 1 eV on Cr), from the harmonic vibrations at Γ and the Born charges, with those charges from Berry phases, and with the electronic permittivity in HSE06", "program": "dft", "known_error": "In our tests of r²SCAN on 200 measured infrared and Raman lines of 41 crystals, half of the frequencies were within 1.6% and nine in ten within 7%, soft ones worst, but no intensity was compared with a measurement; none of those tests was on a magnet."}, "notes": ["In our tests HSE06's electronic permittivity was 5% below the measured one in MnO, and 7 to 25% below PBEsol+U's in four oxides.", "By symmetry, the optical modes are 75Ag, seen in Raman spectra alone; and 78Au, seen in infrared spectra alone.", "Only a few kinds of bond are examined in naming a mode's motion, so it may also stretch others.", "The lines are at their harmonic, transverse frequencies. Stability away from Γ wasn't calculated. Intensities are areas, averaged over directions and for a mole of the formula as it's written. A relative one has the largest as 100, and is null where symmetry forbids the line. Only the main shares of the kinetic energy are given.", "The remaining notes are on the crystal's structure and ground state.", "In our tests on oxides, the gap in r²SCAN with a U missed measured ones by 0.5 eV on average, and was about as often too wide as too narrow.", "r²SCAN+U can choose the wrong magnetic order, or give one to a crystal that really has none.", "With a U, an order of the d orbitals can distort a crystal far more than it really does."], "structure": {"cell": {"a": 5, "b": 9.129, "c": 14.685, "alpha": 90.59, "beta": 97.26, "gamma": 105.33}, "sites": [["Ca", "2i", 0.1692, 0.3379, 0.1369], ["Ca", "2i", 0.277, 0.8296, 0.6355], ["Cr", "1a", 0, 0, 0], ["Cr", "1g", 0, 0.5, 0.5], ["Cr", "2i", 0.3904, 0.2316, 0.5354], ["Cr", "2i", 0.3942, 0.7388, 0.0394], ["Cr", "2i", 0.4268, 0.7438, 0.2441], ["P", "2i", 0.1287, 0.9224, 0.3925], ["P", "2i", 0.2054, 0.4381, 0.8904], ["P", "2i", 0.3985, 0.4372, 0.3657], ["P", "2i", 0.4262, 0.9302, 0.8682], ["O", "2i", 0.0227, 0.5591, 0.1876], ["O", "2i", 0.0939, 0.3372, 0.9678], ["O", "2i", 0.1021, 0.3948, 0.3941], ["O", "2i", 0.1661, 0.8145, 0.4698], ["O", "2i", 0.187, 0.0814, 0.6238], ["O", "2i", 0.2388, 0.8819, 0.3062], ["O", "2i", 0.24, 0.8385, 0.7875], ["O", "2i", 0.2623, 0.8915, 0.9535], ["O", "2i", 0.2896, 0.0899, 0.4217], ["O", "2i", 0.2899, 0.1061, 0.1065], ["O", "2i", 0.3418, 0.6042, 0.9269], ["O", "2i", 0.4052, 0.6057, 0.552], ["O", "2i", 0.4141, 0.3475, 0.2811], ["O", "2i", 0.4539, 0.3845, 0.8584], ["O", "2i", 0.4824, 0.1031, 0.8564], ["O", "2i", 0.497, 0.6116, 0.3563]], "relaxed_in": "r²SCAN+U (U = 1 eV on Cr)", "starting_structure": "a calculated one from the Materials Project"}, "values": {"infrared_active_lines": 78, "strongest_line_cm-1": 1009, "its_intensity_km_per_mol": 972, "total_intensity_km_per_mol": 8802, "highest_polar_longitudinal_frequency_cm-1": 1199, "lines": [{"frequency_cm-1": 52, "symmetry": "Au", "relative_intensity": 0, "raman_active": false, "kinetic_energy": "O 38%, Cr 30%, P 18%"}, {"frequency_cm-1": 65, "symmetry": "Ag", "relative_intensity": null, "raman_active": true, "kinetic_energy": "O 58%, Ca 19%, Cr 16%"}, {"frequency_cm-1": 70, "symmetry": "Au", "relative_intensity": 0, "raman_active": false, "kinetic_energy": "O 35%, Cr 33%, P 16%"}, {"frequency_cm-1": 75, "symmetry": "Ag", "relative_intensity": null, "raman_active": true, "kinetic_energy": "O 50%, Cr 37%"}, {"frequency_cm-1": 83, "symmetry": "Au", "relative_intensity": 2, "raman_active": false, "kinetic_energy": "Cr 46%, O 38%"}, {"frequency_cm-1": 92, "symmetry": "Au", "relative_intensity": 7, "raman_active": false, "kinetic_energy": "O 40%, Ca 30%, Cr 22%"}, {"frequency_cm-1": 92, "symmetry": "Ag", "relative_intensity": null, "raman_active": true, "kinetic_energy": "O 72%"}, {"frequency_cm-1": 100, "symmetry": "Au", "relative_intensity": 1, "raman_active": false, "kinetic_energy": "Cr 51%, O 30%"}, {"frequency_cm-1": 103, "symmetry": "Ag", "relative_intensity": null, "raman_active": true, "kinetic_energy": "O 47%, Cr 33%"}, {"frequency_cm-1": 106, "symmetry": "Au", "relative_intensity": 0, "raman_active": false, "kinetic_energy": "Cr 46%, O 37%"}, {"frequency_cm-1": 110, "symmetry": "Au", "relative_intensity": 1, "raman_active": false, "kinetic_energy": "Cr 51%, O 28%"}, {"frequency_cm-1": 110, "symmetry": "Ag", "relative_intensity": null, "raman_active": true, "kinetic_energy": "Ca 52%, O 27%, Cr 16%"}, {"frequency_cm-1": 117, "symmetry": "Au", "relative_intensity": 2, "raman_active": false, "kinetic_energy": "O 42%, Cr 39%"}, {"frequency_cm-1": 119, "symmetry": "Ag", "relative_intensity": null, "raman_active": true, "kinetic_energy": "O 40%, Ca 38%"}, {"frequency_cm-1": 124, "symmetry": "Au", "relative_intensity": 2, "raman_active": false, "kinetic_energy": "O 35%, Ca 28%, Cr 28%"}, {"frequency_cm-1": 126, "symmetry": "Ag", "relative_intensity": null, "raman_active": true, "kinetic_energy": "O 57%, Cr 22%, Ca 16%"}, {"frequency_cm-1": 127, "symmetry": "Au", "relative_intensity": 0, "raman_active": false, "kinetic_energy": "O 46%, Cr 33%"}, {"frequency_cm-1": 133, "symmetry": "Ag", "relative_intensity": null, "raman_active": true, "kinetic_energy": "O 47%, Cr 22%, Ca 19%"}, {"frequency_cm-1": 136, "symmetry": "Ag", "relative_intensity": null, "raman_active": true, "kinetic_energy": "Ca 34%, Cr 30%, O 27%"}, {"frequency_cm-1": 137, "symmetry": "Au", "relative_intensity": 2, "raman_active": false, "kinetic_energy": "O 38%, Ca 28%, Cr 26%"}, {"frequency_cm-1": 140, "symmetry": "Au", "relative_intensity": 3, "raman_active": false, "kinetic_energy": "O 50%, Cr 30%, Ca 17%"}, {"frequency_cm-1": 142, "symmetry": "Ag", "relative_intensity": null, "raman_active": true, "kinetic_energy": "O 47%, Cr 28%, P 17%"}, {"frequency_cm-1": 147, "symmetry": "Ag", "relative_intensity": null, "raman_active": true, "kinetic_energy": "O 43%, Cr 41%"}, {"frequency_cm-1": 148, "symmetry": "Ag", "relative_intensity": null, "raman_active": true, "kinetic_energy": "Cr 45%, O 38%"}, {"frequency_cm-1": 148, "symmetry": "Au", "relative_intensity": 4, "raman_active": false, "kinetic_energy": "O 38%, Ca 28%, Cr 27%"}, {"frequency_cm-1": 151, "symmetry": "Ag", "relative_intensity": null, "raman_active": true, "kinetic_energy": "O 36%, Cr 34%, Ca 22%"}, {"frequency_cm-1": 154, "symmetry": "Au", "relative_intensity": 2, "raman_active": false, "kinetic_energy": "O 44%, Cr 37%"}, {"frequency_cm-1": 160, "symmetry": "Ag", "relative_intensity": null, "raman_active": true, "kinetic_energy": "O 57%, P 17%"}, {"frequency_cm-1": 165, "symmetry": "Au", "relative_intensity": 7, "raman_active": false, "kinetic_energy": "O 51%, Ca 26%"}, {"frequency_cm-1": 167, "symmetry": "Ag", "relative_intensity": null, "raman_active": true, "kinetic_energy": "O 44%, Cr 29%, P 18%"}, {"frequency_cm-1": 171, "symmetry": "Au", "relative_intensity": 8, "raman_active": false, "kinetic_energy": "O 49%, Cr 39%"}, {"frequency_cm-1": 177, "symmetry": "Ag", "relative_intensity": null, "raman_active": true, "kinetic_energy": "Ca 41%, O 38%"}, {"frequency_cm-1": 179, "symmetry": "Au", "relative_intensity": 5, "raman_active": false, "kinetic_energy": "O 58%, Cr 31%"}, {"frequency_cm-1": 180, "symmetry": "Ag", "relative_intensity": null, "raman_active": true, "kinetic_energy": "O 53%, Cr 19%, P 17%"}, {"frequency_cm-1": 184, "symmetry": "Au", "relative_intensity": 9, "raman_active": false, "kinetic_energy": "O 58%, Cr 24%"}, {"frequency_cm-1": 188, "symmetry": "Au", "relative_intensity": 4, "raman_active": false, "kinetic_energy": "O 46%, Cr 36%"}, {"frequency_cm-1": 189, "symmetry": "Ag", "relative_intensity": null, "raman_active": true, "kinetic_energy": "O 57%, Cr 24%"}, {"frequency_cm-1": 191, "symmetry": "Ag", "relative_intensity": null, "raman_active": true, "kinetic_energy": "O 57%, Ca 20%"}, {"frequency_cm-1": 192, "symmetry": "Au", "relative_intensity": 1, "raman_active": false, "kinetic_energy": "O 71%, Cr 18%", "motion": "turns PO₄ groups"}, {"frequency_cm-1": 197, "symmetry": "Au", "relative_intensity": 2, "raman_active": false, "kinetic_energy": "O 62%, Cr 25%"}, {"frequency_cm-1": 200, "symmetry": "Au", "relative_intensity": 0, "raman_active": false, "kinetic_energy": "O 56%, Cr 28%"}, {"frequency_cm-1": 201, "symmetry": "Ag", "relative_intensity": null, "raman_active": true, "kinetic_energy": "O 58%, Cr 15%"}, {"frequency_cm-1": 202, "symmetry": "Ag", "relative_intensity": null, "raman_active": true, "kinetic_energy": "O 75%"}, {"frequency_cm-1": 206, "symmetry": "Au", "relative_intensity": 3, "raman_active": false, "kinetic_energy": "O 68%, Cr 16%"}, {"frequency_cm-1": 206, "symmetry": "Ag", "relative_intensity": null, "raman_active": true, "kinetic_energy": "O 63%, Ca 17%"}, {"frequency_cm-1": 212, "symmetry": "Ag", "relative_intensity": null, "raman_active": true, "kinetic_energy": "O 62%, P 16%"}, {"frequency_cm-1": 215, "symmetry": "Au", "relative_intensity": 0, "raman_active": false, "kinetic_energy": "O 52%, Cr 24%, Ca 21%"}, {"frequency_cm-1": 220, "symmetry": "Ag", "relative_intensity": null, "raman_active": true, "kinetic_energy": "O 67%"}, {"frequency_cm-1": 223, "symmetry": "Au", "relative_intensity": 1, "raman_active": false, "kinetic_energy": "O 68%, Cr 19%"}, {"frequency_cm-1": 228, "symmetry": "Ag", "relative_intensity": null, "raman_active": true, "kinetic_energy": "O 68%, Cr 17%"}, {"frequency_cm-1": 232, "symmetry": "Ag", "relative_intensity": null, "raman_active": true, "kinetic_energy": "O 60%, Cr 24%"}, {"frequency_cm-1": 233, "symmetry": "Au", "relative_intensity": 7, "raman_active": false, "kinetic_energy": "O 44%, Ca 35%, Cr 16%"}, {"frequency_cm-1": 240, "symmetry": "Au", "relative_intensity": 2, "raman_active": false, "kinetic_energy": "O 47%, Ca 42%"}, {"frequency_cm-1": 240, "symmetry": "Ag", "relative_intensity": null, "raman_active": true, "kinetic_energy": "Ca 50%, O 35%"}, {"frequency_cm-1": 249, "symmetry": "Au", "relative_intensity": 6, "raman_active": false, "kinetic_energy": "O 63%, Cr 18%"}, {"frequency_cm-1": 250, "symmetry": "Ag", "relative_intensity": null, "raman_active": true, "kinetic_energy": "O 51%, Ca 29%"}, {"frequency_cm-1": 258, "symmetry": "Au", "relative_intensity": 12, "raman_active": false, "kinetic_energy": "O 52%, Ca 36%"}, {"frequency_cm-1": 266, "symmetry": "Au", "relative_intensity": 5, "raman_active": false, "kinetic_energy": "O 51%, Cr 30%"}, {"frequency_cm-1": 269, "symmetry": "Ag", "relative_intensity": null, "raman_active": true, "kinetic_energy": "O 70%, Cr 18%"}, {"frequency_cm-1": 270, "symmetry": "Au", "relative_intensity": 6, "raman_active": false, "kinetic_energy": "O 64%, Cr 20%"}, {"frequency_cm-1": 278, "symmetry": "Ag", "relative_intensity": null, "raman_active": true, "kinetic_energy": "O 54%, Cr 23%, Ca 16%"}, {"frequency_cm-1": 279, "symmetry": "Au", "relative_intensity": 4, "raman_active": false, "kinetic_energy": "Ca 34%, O 33%, Cr 30%"}, {"frequency_cm-1": 291, "symmetry": "Ag", "relative_intensity": null, "raman_active": true, "kinetic_energy": "O 48%, Cr 33%"}, {"frequency_cm-1": 295, "symmetry": "Ag", "relative_intensity": null, "raman_active": true, "kinetic_energy": "O 61%, Cr 20%, P 16%"}, {"frequency_cm-1": 296, "symmetry": "Au", "relative_intensity": 9, "raman_active": false, "kinetic_energy": "O 39%, Cr 36%, Ca 19%"}, {"frequency_cm-1": 303, "symmetry": "Au", "relative_intensity": 6, "raman_active": false, "kinetic_energy": "O 52%, Cr 36%"}, {"frequency_cm-1": 305, "symmetry": "Ag", "relative_intensity": null, "raman_active": true, "kinetic_energy": "O 47%, Cr 26%, Ca 19%"}, {"frequency_cm-1": 307, "symmetry": "Au", "relative_intensity": 11, "raman_active": false, "kinetic_energy": "O 46%, Cr 45%"}, {"frequency_cm-1": 308, "symmetry": "Ag", "relative_intensity": null, "raman_active": true, "kinetic_energy": "O 59%, Cr 22%, P 19%"}, {"frequency_cm-1": 316, "symmetry": "Au", "relative_intensity": 5, "raman_active": false, "kinetic_energy": "Cr 51%, O 40%"}, {"frequency_cm-1": 320, "symmetry": "Ag", "relative_intensity": null, "raman_active": true, "kinetic_energy": "O 51%, Cr 20%, Ca 15%"}, {"frequency_cm-1": 326, "symmetry": "Au", "relative_intensity": 17, "raman_active": false, "kinetic_energy": "O 48%, Cr 44%"}, {"frequency_cm-1": 336, "symmetry": "Ag", "relative_intensity": null, "raman_active": true, "kinetic_energy": "O 53%, Cr 33%"}, {"frequency_cm-1": 339, "symmetry": "Au", "relative_intensity": 2, "raman_active": false, "kinetic_energy": "O 55%, Cr 37%"}, {"frequency_cm-1": 347, "symmetry": "Ag", "relative_intensity": null, "raman_active": true, "kinetic_energy": "O 51%, Cr 36%", "motion": "stretches Cr–O"}, {"frequency_cm-1": 358, "symmetry": "Ag", "relative_intensity": null, "raman_active": true, "kinetic_energy": "O 69%", "motion": "stretches Cr–O"}, {"frequency_cm-1": 369, "symmetry": "Au", "relative_intensity": 11, "raman_active": false, "kinetic_energy": "O 51%, Cr 34%", "motion": "stretches Cr–O"}, {"frequency_cm-1": 376, "symmetry": "Au", "relative_intensity": 5, "raman_active": false, "kinetic_energy": "O 46%, Cr 42%"}, {"frequency_cm-1": 388, "symmetry": "Au", "relative_intensity": 3, "raman_active": false, "kinetic_energy": "O 44%, Cr 43%"}, {"frequency_cm-1": 390, "symmetry": "Ag", "relative_intensity": null, "raman_active": true, "kinetic_energy": "O 57%, Cr 25%, P 16%", "motion": "stretches Cr–O"}, {"frequency_cm-1": 392, "symmetry": "Au", "relative_intensity": 4, "raman_active": false, "kinetic_energy": "O 55%, Cr 28%, P 16%", "motion": "stretches Cr–O"}, {"frequency_cm-1": 403, "symmetry": "Ag", "relative_intensity": null, "raman_active": true, "kinetic_energy": "O 92%", "motion": "bends PO₄ groups"}, {"frequency_cm-1": 412, "symmetry": "Au", "relative_intensity": 6, "raman_active": false, "kinetic_energy": "O 71%, Cr 20%", "motion": "bends PO₄ groups"}, {"frequency_cm-1": 416, "symmetry": "Ag", "relative_intensity": null, "raman_active": true, "kinetic_energy": "O 97%", "motion": "bends PO₄ groups"}, {"frequency_cm-1": 427, "symmetry": "Au", "relative_intensity": 1, "raman_active": false, "kinetic_energy": "O 87%", "motion": "bends PO₄ groups"}, {"frequency_cm-1": 431, "symmetry": "Ag", "relative_intensity": null, "raman_active": true, "kinetic_energy": "O 92%", "motion": "bends PO₄ groups"}, {"frequency_cm-1": 433, "symmetry": "Au", "relative_intensity": 2, "raman_active": false, "kinetic_energy": "O 90%", "motion": "bends PO₄ groups"}, {"frequency_cm-1": 436, "symmetry": "Ag", "relative_intensity": null, "raman_active": true, "kinetic_energy": "O 91%", "motion": "bends PO₄ groups"}, {"frequency_cm-1": 438, "symmetry": "Au", "relative_intensity": 2, "raman_active": false, "kinetic_energy": "O 86%", "motion": "bends PO₄ groups"}, {"frequency_cm-1": 449, "symmetry": "Au", "relative_intensity": 4, "raman_active": false, "kinetic_energy": "O 93%", "motion": "bends PO₄ groups"}, {"frequency_cm-1": 454, "symmetry": "Ag", "relative_intensity": null, "raman_active": true, "kinetic_energy": "O 92%", "motion": "bends PO₄ groups"}, {"frequency_cm-1": 464, "symmetry": "Ag", "relative_intensity": null, "raman_active": true, "kinetic_energy": "O 92%", "motion": "bends PO₄ groups"}, {"frequency_cm-1": 471, "symmetry": "Au", "relative_intensity": 3, "raman_active": false, "kinetic_energy": "O 92%", "motion": "bends PO₄ groups"}, {"frequency_cm-1": 509, "symmetry": "Ag", "relative_intensity": null, "raman_active": true, "kinetic_energy": "O 93%", "motion": "bends PO₄ groups"}, {"frequency_cm-1": 510, "symmetry": "Ag", "relative_intensity": null, "raman_active": true, "kinetic_energy": "O 88%", "motion": "bends PO₄ groups"}, {"frequency_cm-1": 532, "symmetry": "Au", "relative_intensity": 0, "raman_active": false, "kinetic_energy": "O 79%", "motion": "bends PO₄ groups"}, {"frequency_cm-1": 534, "symmetry": "Au", "relative_intensity": 6, "raman_active": false, "kinetic_energy": "O 84%", "motion": "bends PO₄ groups"}, {"frequency_cm-1": 536, "symmetry": "Au", "relative_intensity": 5, "raman_active": false, "kinetic_energy": "O 70%, P 23%", "motion": "bends PO₄ groups"}, {"frequency_cm-1": 544, "symmetry": "Ag", "relative_intensity": null, "raman_active": true, "kinetic_energy": "O 69%, P 28%", "motion": "bends PO₄ groups"}, {"frequency_cm-1": 550, "symmetry": "Au", "relative_intensity": 4, "raman_active": false, "kinetic_energy": "O 74%, P 25%", "motion": "bends PO₄ groups"}, {"frequency_cm-1": 559, "symmetry": "Au", "relative_intensity": 8, "raman_active": false, "kinetic_energy": "O 69%, P 28%", "motion": "bends PO₄ groups"}, {"frequency_cm-1": 562, "symmetry": "Ag", "relative_intensity": null, "raman_active": true, "kinetic_energy": "O 67%, P 31%", "motion": "bends PO₄ groups"}, {"frequency_cm-1": 563, "symmetry": "Au", "relative_intensity": 6, "raman_active": false, "kinetic_energy": "O 73%, P 24%", "motion": "bends PO₄ groups"}, {"frequency_cm-1": 569, "symmetry": "Ag", "relative_intensity": null, "raman_active": true, "kinetic_energy": "O 78%, P 21%", "motion": "bends PO₄ groups"}, {"frequency_cm-1": 571, "symmetry": "Ag", "relative_intensity": null, "raman_active": true, "kinetic_energy": "O 72%, P 26%", "motion": "bends PO₄ groups"}, {"frequency_cm-1": 574, "symmetry": "Au", "relative_intensity": 7, "raman_active": false, "kinetic_energy": "O 69%, P 28%", "motion": "bends PO₄ groups"}, {"frequency_cm-1": 579, "symmetry": "Ag", "relative_intensity": null, "raman_active": true, "kinetic_energy": "O 74%, P 24%", "motion": "bends PO₄ groups"}, {"frequency_cm-1": 583, "symmetry": "Au", "relative_intensity": 10, "raman_active": false, "kinetic_energy": "O 71%, P 26%", "motion": "bends PO₄ groups"}, {"frequency_cm-1": 585, "symmetry": "Ag", "relative_intensity": null, "raman_active": true, "kinetic_energy": "O 73%, P 24%", "motion": "bends PO₄ groups"}, {"frequency_cm-1": 593, "symmetry": "Au", "relative_intensity": 7, "raman_active": false, "kinetic_energy": "O 73%, P 24%", "motion": "bends PO₄ groups"}, {"frequency_cm-1": 596, "symmetry": "Ag", "relative_intensity": null, "raman_active": true, "kinetic_energy": "O 74%, P 23%", "motion": "bends PO₄ groups"}, {"frequency_cm-1": 600, "symmetry": "Au", "relative_intensity": 27, "raman_active": false, "kinetic_energy": "O 74%, P 22%", "motion": "bends PO₄ groups"}, {"frequency_cm-1": 607, "symmetry": "Ag", "relative_intensity": null, "raman_active": true, "kinetic_energy": "O 78%, P 20%", "motion": "bends PO₄ groups"}, {"frequency_cm-1": 611, "symmetry": "Au", "relative_intensity": 12, "raman_active": false, "kinetic_energy": "O 75%, P 20%", "motion": "bends PO₄ groups"}, {"frequency_cm-1": 611, "symmetry": "Ag", "relative_intensity": null, "raman_active": true, "kinetic_energy": "O 74%, P 22%", "motion": "bends PO₄ groups"}, {"frequency_cm-1": 619, "symmetry": "Au", "relative_intensity": 9, "raman_active": false, "kinetic_energy": "O 76%, P 17%", "motion": "bends PO₄ groups"}, {"frequency_cm-1": 623, "symmetry": "Ag", "relative_intensity": null, "raman_active": true, "kinetic_energy": "O 85%", "motion": "bends PO₄ groups"}, {"frequency_cm-1": 628, "symmetry": "Ag", "relative_intensity": null, "raman_active": true, "kinetic_energy": "O 79%, P 17%", "motion": "bends PO₄ groups"}, {"frequency_cm-1": 632, "symmetry": "Au", "relative_intensity": 4, "raman_active": false, "kinetic_energy": "O 83%", "motion": "bends PO₄ groups"}, {"frequency_cm-1": 634, "symmetry": "Ag", "relative_intensity": null, "raman_active": true, "kinetic_energy": "O 77%, P 19%", "motion": "bends PO₄ groups"}, {"frequency_cm-1": 636, "symmetry": "Au", "relative_intensity": 8, "raman_active": false, "kinetic_energy": "O 79%, P 15%", "motion": "bends PO₄ groups"}, {"frequency_cm-1": 919, "symmetry": "Au", "relative_intensity": 43, "raman_active": false, "kinetic_energy": "O 70%, P 29%", "motion": "stretches P–O antisymmetrically"}, {"frequency_cm-1": 921, "symmetry": "Ag", "relative_intensity": null, "raman_active": true, "kinetic_energy": "O 74%, P 25%", "motion": "stretches P–O"}, {"frequency_cm-1": 924, "symmetry": "Au", "relative_intensity": 8, "raman_active": false, "kinetic_energy": "O 72%, P 28%", "motion": "stretches P–O antisymmetrically"}, {"frequency_cm-1": 933, "symmetry": "Ag", "relative_intensity": null, "raman_active": true, "kinetic_energy": "O 77%, P 23%", "motion": "stretches P–O"}, {"frequency_cm-1": 934, "symmetry": "Ag", "relative_intensity": null, "raman_active": true, "kinetic_energy": "O 73%, P 27%", "motion": "stretches P–O"}, {"frequency_cm-1": 940, "symmetry": "Au", "relative_intensity": 48, "raman_active": false, "kinetic_energy": "O 75%, P 25%", "motion": "stretches P–O"}, {"frequency_cm-1": 941, "symmetry": "Ag", "relative_intensity": null, "raman_active": true, "kinetic_energy": "O 78%, P 22%", "motion": "stretches P–O"}, {"frequency_cm-1": 942, "symmetry": "Au", "relative_intensity": 27, "raman_active": false, "kinetic_energy": "O 84%, P 15%", "motion": "stretches P–O"}, {"frequency_cm-1": 961, "symmetry": "Au", "relative_intensity": 42, "raman_active": false, "kinetic_energy": "O 84%, P 15%", "motion": "stretches P–O"}, {"frequency_cm-1": 965, "symmetry": "Ag", "relative_intensity": null, "raman_active": true, "kinetic_energy": "O 84%, P 16%", "motion": "stretches P–O"}, {"frequency_cm-1": 974, "symmetry": "Au", "relative_intensity": 18, "raman_active": false, "kinetic_energy": "O 87%", "motion": "stretches P–O"}, {"frequency_cm-1": 979, "symmetry": "Ag", "relative_intensity": null, "raman_active": true, "kinetic_energy": "O 87%", "motion": "stretches P–O"}, {"frequency_cm-1": 985, "symmetry": "Ag", "relative_intensity": null, "raman_active": true, "kinetic_energy": "O 74%, P 25%", "motion": "stretches P–O"}, {"frequency_cm-1": 990, "symmetry": "Ag", "relative_intensity": null, "raman_active": true, "kinetic_energy": "O 79%, P 21%", "motion": "stretches P–O"}, {"frequency_cm-1": 990, "symmetry": "Au", "relative_intensity": 42, "raman_active": false, "kinetic_energy": "O 80%, P 20%", "motion": "stretches P–O"}, {"frequency_cm-1": 994, "symmetry": "Au", "relative_intensity": 59, "raman_active": false, "kinetic_energy": "O 72%, P 27%", "motion": "stretches P–O antisymmetrically"}, {"frequency_cm-1": 1009, "symmetry": "Au", "relative_intensity": 100, "raman_active": false, "kinetic_energy": "O 65%, P 35%", "motion": "stretches P–O antisymmetrically"}, {"frequency_cm-1": 1012, "symmetry": "Ag", "relative_intensity": null, "raman_active": true, "kinetic_energy": "O 60%, P 39%", "motion": "stretches P–O antisymmetrically"}, {"frequency_cm-1": 1018, "symmetry": "Au", "relative_intensity": 26, "raman_active": false, "kinetic_energy": "O 64%, P 36%", "motion": "stretches P–O antisymmetrically"}, {"frequency_cm-1": 1020, "symmetry": "Ag", "relative_intensity": null, "raman_active": true, "kinetic_energy": "O 62%, P 38%", "motion": "stretches P–O antisymmetrically"}, {"frequency_cm-1": 1029, "symmetry": "Ag", "relative_intensity": null, "raman_active": true, "kinetic_energy": "O 65%, P 35%", "motion": "stretches P–O antisymmetrically"}, {"frequency_cm-1": 1037, "symmetry": "Ag", "relative_intensity": null, "raman_active": true, "kinetic_energy": "O 63%, P 37%", "motion": "stretches P–O antisymmetrically"}, {"frequency_cm-1": 1061, "symmetry": "Au", "relative_intensity": 45, "raman_active": false, "kinetic_energy": "O 61%, P 39%", "motion": "stretches P–O antisymmetrically"}, {"frequency_cm-1": 1081, "symmetry": "Au", "relative_intensity": 13, "raman_active": false, "kinetic_energy": "O 59%, P 41%", "motion": "stretches P–O antisymmetrically"}, {"frequency_cm-1": 1100, "symmetry": "Au", "relative_intensity": 23, "raman_active": false, "kinetic_energy": "O 59%, P 41%", "motion": "stretches P–O antisymmetrically"}, {"frequency_cm-1": 1100, "symmetry": "Ag", "relative_intensity": null, "raman_active": true, "kinetic_energy": "O 59%, P 41%", "motion": "stretches P–O antisymmetrically"}, {"frequency_cm-1": 1116, "symmetry": "Ag", "relative_intensity": null, "raman_active": true, "kinetic_energy": "O 57%, P 42%", "motion": "stretches P–O antisymmetrically"}, {"frequency_cm-1": 1120, "symmetry": "Au", "relative_intensity": 16, "raman_active": false, "kinetic_energy": "O 59%, P 41%", "motion": "stretches P–O antisymmetrically"}, {"frequency_cm-1": 1141, "symmetry": "Au", "relative_intensity": 69, "raman_active": false, "kinetic_energy": "O 59%, P 41%", "motion": "stretches P–O antisymmetrically"}, {"frequency_cm-1": 1176, "symmetry": "Ag", "relative_intensity": null, "raman_active": true, "kinetic_energy": "O 57%, P 42%", "motion": "stretches P–O antisymmetrically"}, {"frequency_cm-1": 1177, "symmetry": "Au", "relative_intensity": 9, "raman_active": false, "kinetic_energy": "O 57%, P 43%", "motion": "stretches P–O antisymmetrically"}, {"frequency_cm-1": 1185, "symmetry": "Ag", "relative_intensity": null, "raman_active": true, "kinetic_energy": "O 58%, P 41%", "motion": "stretches P–O antisymmetrically"}]}, "ground_state": {"method": "r²SCAN+U", "program": "dft", "energy_above_hull_meV_per_atom": 41, "magnetic_order": "antiferromagnetic"}, "notes_on_the_results": {"notes": ["The Born charges, as means over directions and each element's atoms, are 2.54 for Ca, 2.22 for Cr, 3.61 for P and −1.78 for O. A line's dipole needn't follow from the mean Born charges, since their principal values run from 1.30 to 2.98 for Cr and from −3.09 to −0.83 for O.", "The remaining notes are on the crystal's structure and ground state.", "The crystal's relaxation began in space group C2/c with 52 atoms in the primitive cell, and didn't keep that symmetry."]}, "run_times": {"this_property": ["r²SCAN+U finite-difference Γ-point phonons with their ground state (104 atoms, 18 k-points, spin-polarised): 5.8 h on 16 vCPUs (AMD EPYC).", "r²SCAN+U single point with Berry-phase polarisation, 157 runs (104 atoms, 24 k-points, spin-polarised): 1.8 to 11 min each on 16 vCPUs, summing to 11 h.", "HSE06 single point (104 atoms, 4 k-points, spin-polarised): 29 min on 32 vCPUs (AMD EPYC).", "HSE06 DFPT permittivity and Born charges with their ground state (104 atoms, 4 k-points, further k-points of its own for the field's response, spin-polarised): 22 min on 32 vCPUs (AMD EPYC).", "Together these used 304 vCPU-hours."]}}